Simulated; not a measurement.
{"formula": "Mg14MnBi", "space_group": "P-6m2", "property": "magnetic moments under pressure", "method": {"name": "r²SCAN, from cells of slightly less and more volume with the shape and atoms relaxed, at 0 K", "program": "dft", "known_error": "In our tests of r²SCAN on three strongly magnetic metals, the net moment's fall with pressure was within 12% of the measured one in two of them, but three times too small in YFe₂, and in 29 crystals whose d ln m/d ln V was 1 or more, another meta-GGA found no magnetic order in half, and typically differed by a factor of two in the rest."}, "notes": ["The values leave out spin–orbit coupling.", "The remaining notes are on the crystal's structure and ground state.", "r²SCAN can give a metal moments that are too large, or that the real one lacks, and can choose the wrong order."], "structure": {"cell": {"a": 6.343, "c": 10.293}, "sites": [["Mg", "2g", 0, 0, 0.2491], ["Mg", "3j", 0.8336, 0.1664, 0], ["Mg", "3k", 0.8335, 0.1665, 0.5], ["Mg", "6n", 0.4995, 0.5005, 0.2406], ["Mn", "1c", "1/3", "2/3", 0], ["Bi", "1d", "1/3", "2/3", 0.5]], "relaxed_in": "r²SCAN", "starting_structure": "a calculated one from the Alexandria database"}, "values": {"log_moment_slope_with_log_volume": 0.28, "hydrostatic_bulk_modulus_GPa": 41.2}, "ground_state": {"method": "r²SCAN", "program": "dft", "energy_above_hull_meV_per_atom": 57, "magnetic_order": "antiferromagnetic"}, "notes_on_the_results": {"notes": ["With 2% less and more volume (steps of 0.02 in ln V), and the shape and atoms relaxed, in the same magnetic order, the pressure changes by +0.86 and −0.79 GPa, which is a bulk modulus of 41.2 GPa. Each 1% of volume changes a by 0.34% and c by 0.33%.", "The integral of the spin density's size, which is 0.34 μB per atom, changes by −0.57% when squeezed and by +0.55% when stretched, so d ln m/d ln V is 0.28."]}, "run_times": {"this_property": ["r²SCAN relaxation in a fixed cell, 5 runs (32 atoms, 192 k-points, spin-polarised): from 80 s (1 step) to 3.0 min (3 steps) on 16 vCPUs (Intel Xeon), summing to 10 min."]}}